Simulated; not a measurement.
{"formula": "Nb6Mo5Ga", "space_group": "Immm", "property": "orbital make-up of the electronic states", "method": {"name": "r²SCAN, with Löwdin's projections of the states", "program": "our DFT code", "known_error": "In our tests on 61 crystals, our DFT code and VASP agreed within 0.05 eV on a centre and 1 point on a share nine times in ten, but another choice of orbitals often changes a share by 10 to 60% of itself, and typically moves a centre by 0.1 eV, or by 0.3 for an early metal's d and 0.7 for a metal's p."}, "notes": ["Our DFT code projects the states on free atoms' orbitals, made orthogonal by Löwdin's method, and our own script averages over energy, so counts and shares are approximate.", "A shell's centre is the mean energy of the middle 80% of its filled states, over all its element's atoms, and its marks are the means around their 10% and 90% points. Its count includes its share of the bonds, so a formally empty shell has one too.", "Energies are from the Fermi level, and states are counted down to −17 eV. A shell may have gaps between its marks, so its centre is a mean and needn't be a level. Weight in a distant band can pull a mark far out, and the centre too.", "Densities of states are of both spins, and are converged to about 5%, except beside narrow peaks and in dips. Those at the Fermi level are averaged over about 0.1 eV, so beside a steep edge they take in its tail.", "The rest of the states lies in shells that aren't named, such as most elements' outer s, or in no orbital, as between the atoms. Most metals' empty p shells aren't projected on, so their neighbours' counts and shares take in part of that weight."], "values": {"filled_shells": {"Nb 4d": {"electrons_per_atom": 4.2, "centre_eV": -2.23, "lower_mark_eV": -4.0, "upper_mark_eV": -0.6}, "Mo 4d": {"electrons_per_atom": 5.3, "centre_eV": -2.1, "lower_mark_eV": -3.8, "upper_mark_eV": -0.7}, "Ga 4s": {"electrons_per_atom": 1.1, "centre_eV": -7.19, "lower_mark_eV": -8.0, "upper_mark_eV": -2.7}, "Ga 4p": {"electrons_per_atom": 2.3, "centre_eV": -2.95, "lower_mark_eV": -4.7, "upper_mark_eV": -0.9}}, "states_at_the_fermi_level_per_eV_per_atom": 0.56, "mean_states_per_eV_per_atom_in_ranges_from_the_fermi_level": {"−1.5 to 0 eV": 1.05, "−0.3 to 0 eV": 0.64, "0 to 0.3 eV": 0.54, "0 to 1.5 eV": 0.57}, "shares_at_the_fermi_level_percent": {"Nb 4d": 43, "Mo 4d": 36, "Ga 4p": 4, "Ga 4s": 1, "the rest": 17}, "states_at_the_fermi_level_per_eV_per_atom_of_its_element": {"Nb 4d": 0.48, "Mo 4d": 0.49, "Ga 4s": 0.047, "Ga 4p": 0.24}}, "structure": {"cell": {"a": 4.524, "b": 6.472, "c": 13.676}, "sites": [["Nb", "4g", 0, 0.2413, 0], ["Nb", "8l", 0, 0.253, 0.3317], ["Mo", "2b", 0, 0.5, 0.5], ["Mo", "4i", 0, 0, 0.1685], ["Mo", "4j", 0.5, 0, 0.3397], ["Ga", "2c", 0.5, 0.5, 0]], "relaxed_in": "r²SCAN", "starting_structure": "a calculated one from the Alexandria database"}, "ground_state": {"method": "r²SCAN", "program": "our DFT code", "energy_above_hull_meV_per_atom": 41, "magnetic_order": "none"}, "notes_on_the_results": {"notes": ["Within 1.5 eV of the Fermi level the density of states, per eV and atom and averaged over about 0.1 eV, is highest (1.36) at −0.85 eV. Within 1.5 eV of the Fermi level it is lowest (0.46) at +0.90 eV."]}, "run_times": {"this_property": ["Our DFT code, r²SCAN single point with density of states (12 atoms, 8×8×8 k-mesh, 15×15×15 k-mesh for the density of states): 55 s on 16 vCPUs (AMD EPYC)."]}}